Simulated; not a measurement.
{"formula": "PtAu", "space_group": "R-3m", "property": "Mössbauer parameters", "of": {"nucleus": "197Au"}, "method": {"name": "r²SCAN", "program": "dft", "known_error": "Those of linear gold(I) were 11 to 38% too small, and those of square-planar gold(III) up to 1.9 mm/s off, most of all where the measured one is near zero."}, "notes": ["Spin–orbit coupling is left out, which can move the gradients at and beside Pt and Au. In our tests it moved some heavy elements' by next to nothing, and Bi's in Bi₂Se₃ by over half."], "values": {"sites": {"Au": {"isomer_shift_mm_per_s": null, "quadrupole_splitting_mm_per_s": 0.06, "Vzz_1e21_V_per_m2": 0.61, "asymmetry": 0, "Vzz_axis": "along c"}}}, "structure": {"cell": {"a": 2.828, "c": 28.274}, "sites": [["Pt", "6c", 0, 0, 0.1264], ["Au", "6c", 0, 0, 0.3764]], "relaxed_in": "r²SCAN", "starting_structure": "a calculated one from the Alexandria database"}, "ground_state": {"method": "r²SCAN", "program": "dft", "energy_above_hull_meV_per_atom": 30, "magnetic_order": "none"}, "notes_on_the_results": {"notes": ["The parameters are for atoms at rest. Velocities are for the γ ray of 77.3 keV. The splitting has the sign of eQVzz, for the ground level's tabulated quadrupole moment Q of +547 mb (Stone, IAEA, INDC(NDS)-0833, 2021).", "At Au the isomer shift comes out as −0.81 mm/s.", "By Löwdin's projections in the DFT code, Au's d orbitals hold 9.75 electrons, and dxy + dx²−y² − (dxz + dyz)/2 − dz² is +0.01, with z along the axis of Vzz. These counts move charge from anions to cations, so they compare only between sites with like neighbours, and to about 0.03 electron. A positive imbalance makes Vzz more positive, but uneven p orbitals, which aren't counted, often outweigh it.", "The isomer shift is against a source in Pt, from the density at the nucleus by a straight line that is fitted to the measured shifts of 12 sites. It misses those by nearly a fifth of their range, so the shift isn't given as a value.", "The remaining notes are on the crystal's structure and ground state.", "Another structure of this formula, one from the Materials Project in space group R-3m too but with its atoms arranged differently, lies 6 meV per atom below the crystal."]}, "run_times": {"this_property": ["r²SCAN single point with electric field gradients (4 atoms, 16,000 k-points): 2.3 min on 4 vCPUs (Intel Xeon).", "r²SCAN single point with electric field gradients on a coarser k-mesh as a check (4 atoms, 6,912 k-points): 77 s on 4 vCPUs (Intel Xeon).", "r²SCAN single point (4 atoms, 3,456 k-points): 19 s on 4 vCPUs (AMD EPYC).", "Together these used 16 vCPU-minutes."]}}